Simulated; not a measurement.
{"material": "NiAl on 6H-SiC(0001)", "family": "contacts to silicon carbide", "design": {"semiconductor": "6H-SiC", "face": "(0001)", "contact": "NiAl"}, "name": "NiAl on 6H-SiC(0001)", "semiconductor": "6H-SiC", "semiconductor_face": "(0001)", "contact": "NiAl", "contact_structure": "CsCl type", "contact_space_group": "Pm-3m", "spin": "none, so any magnetic order is left out", "terminating_element": null, "segregated_element": null, "method": "Periodic cells of alternating semiconductor and contact, each with two interfaces and its own orientation of the contact, which takes the strain. The learned potential PET-MAD chose each cell's endings and arrangement. Our DFT code then relaxed all but the semiconductor's middle in r²SCAN (PAW, 480 eV). A barrier joins r²SCAN's Fermi level to the bulk's HSE06 band edges through the electrostatic potential in that middle, with spin–orbit coupling in the valence edge. It is the named face's, and the interface energy is the mean of that face's and the opposite one's. The interface energy is against the bulk semiconductor and the strained contact, whose strain energy is the learned potential's, at the chemical potentials given, which are in the middle of any range that is left free, and against the pure element for any added atoms. That with no reservoir has each cell at the potentials that favour it least, of those that the two crystals allow. A relaxation has settled once its forces are under 0.12 eV/Å and the next step promises under 0.03 eV, or once they are under 0.35 eV/Å and two steps have gained under 0.03 eV.", "check_against_measurements": {"summary": "This method failed its comparison with measurements on such contacts. Against 8 published barriers of cleanly laid or reacted contacts on bare 6H-SiC, it was 0.39 eV off (root mean square), and 0.18 eV too high on average. Seven more, on oxygen-covered 3C-SiC, were 0.71 eV too low. Over all 15, the difference between two contacts was 0.51 eV off, which is worse than the 0.41 eV of predicting none, and had the right sign in only 12 of 23 pairs that differ by 0.2 eV or more. Most compounds, and interface energies, are unchecked. The calculated gaps are 0.11 to 0.14 eV under the measured ones in Hara's thesis (Kyoto University). So these values are this method's, and aren't known to be a real contact's.", "properties": {}}, "notes": ["on this polar face the barrier is rough, as the potential's slope in the semiconductor's middle is followed in a straight line to the face", "every interface is clean and at 0 K; the search lets the outer 3 to 4 Å of each crystal mix, which for a reactive metal can take up most or all of the contact, as that may be only 11 Å thick", "the search is short and can miss the lowest arrangement, and the barriers have no image lowering or band bending", "the k-mesh is shifted to leave out the zone's centre, so states at a band's very edge aren't sampled; a negative barrier means that the Fermi level lies in the band, and its size is rough", "VASP supplied the band edges' small steps from the k-mesh to the true extrema, and the spin–orbit shift", "the search could add or remove outer atoms, so the element that meets the contact needn't be the one that usually ends this face"], "electron_barrier_eV": 1.02, "hole_barrier_eV": 1.89, "hse06_band_gap_eV": 2.91, "interface_energy_J_per_m2": 2.11, "interface_energy_with_no_reservoir_J_per_m2": 2.75, "values_are": "means over the cells", "cells_without_a_result": 0, "barrier_standard_error_eV": 0.19, "barrier_standard_error_is": "from the 0.27 eV by which such a contact's cells usually scatter", "chemical_potentials_against_the_elements_eV": {"Si": -0.36, "C": -0.36, "Ni": -0.68, "Al": -0.68}, "cells": [{"contact_face": "(111)", "contact_strains_percent": [0.5, 0.5], "area_angstrom2": 57.4, "formula": "C56Al28Ni32Si63", "electron_barrier_eV": 0.95, "hole_barrier_eV": 1.96, "interface_energy_J_per_m2": 2.3, "rough_electron_barrier_at_the_opposite_face_eV": 1.41, "k_mesh": [4, 4, 1], "largest_force_eV_per_angstrom": 0.099, "relaxation_settled": true, "thickest_mixed_layer_angstrom": 0.0, "contact_atoms": 60, "contact_atoms_over_3.6_angstrom_from_the_semiconductors": 37, "structure_from_the_learned_potential": {"lattice_angstrom": [[-1.538, 7.993, 0.0], [-6.153, -5.329, 0.0], [-2.308, -4.686, 34.773]], "species": ["Al", "Al", "Al", "Al", "Ni", "Ni", "Ni", "Ni", "Al", "Al", "Al", "Al", "Ni", "Ni", "Ni", "Ni", "Si", "Si", "Si", "Si", "Si", "Si", "Si", "C", "C", "C", "C", "C", "C", "C", "Si", "Si", "Si", "Si", "Si", "Si", "Si", "C", "C", "C", "C", "C", "C", "C", "Si", "Si", "Si", "Si", "Si", "Si", "Si", "C", "C", "C", "C", "C", "C", "C", "Si", "Si", "Si", "Si", "Si", "Si", "Si", "C", "C", "C", "C", "C", "C", "C", "Si", "Si", "Si", "Si", "Si", "Si", "Si", "C", "C", "C", "C", "C", "C", "C", "Si", "Si", "Si", "Si", "Si", "Si", "Si", "C", "C", "C", "C", "C", "C", "C", "Si", "Si", "Si", "Si", "Si", "Si", "Si", "C", "C", "C", "C", "C", "C", "C", "Si", "Si", "Si", "Si", "Si", "Si", "Si", "C", "C", "C", "C", "C", "C", "C", "Si", "Si", "Si", "Si", "Si", "Si", "Si", "Ni", "Ni", "Ni", "Ni", "Al", "Al", "Al", "Al", "Ni", "Ni", "Ni", "Ni", "Al", "Al", "Al", "Al", "Ni", "Ni", "Ni", "Ni", "Al", "Al", "Al", "Al", "Ni", "Ni", "Ni", "Ni", "Al", "Al", "Al", "Al", "Ni", "Ni", "Ni", "Ni", "Al", "Al", "Al", "Al", "Ni", "Ni", "Ni", "Ni"], "cartesian_positions_angstrom": [[-3.847, -3.109, -13.578], [-1.546, 3.546, -13.575], [-0.769, -0.453, -13.566], [-4.616, 0.884, -13.583], [-3.794, 3.083, -12.74], [-3.129, -0.929, -12.739], [-6.931, 0.497, -12.737], [-6.156, -3.557, -12.709], [-5.543, -1.255, -11.928], [-6.008, 2.754, -11.931], [-2.303, 1.152, -11.928], [-3.079, 5.327, -11.893], [-4.115, -2.932, -11.135], [-0.479, -0.305, -11.129], [-1.563, 3.226, -11.132], [-4.617, 0.885, -11.109], [-6.154, -3.556, -10.063], [-6.426, 1.362, -9.786], [-4.123, -0.92, -9.787], [-3.302, 2.219, -9.786], [-4.28, 4.368, -9.608], [-1.639, 4.765, -9.608], [-1.775, -1.132, -9.604], [-6.154, -3.554, -8.022], [-6.164, 1.767, -7.914], [-3.081, 1.788, -7.914], [-4.603, -0.893, -7.914], [-1.558, 4.445, -7.773], [-4.601, 4.454, -7.773], [-1.535, -0.906, -7.771], [-1.53, 2.65, -7.286], [-4.632, -2.666, -7.287], [-6.147, -5.315, -7.285], [-6.14, -0.007, -7.244], [-4.629, 2.655, -7.244], [-3.08, 0.015, -7.243], [-3.077, 5.328, -7.122], [-4.63, -2.662, -5.371], [-6.145, 0.0, -5.349], [-3.084, 0.008, -5.348], [-4.62, 2.655, -5.349], [0.008, 0.011, -5.37], [-1.534, 2.651, -5.37], [-3.078, 5.329, -5.273], [-6.154, -3.553, -4.724], [-1.529, 4.43, -4.714], [-4.615, -0.89, -4.721], [-6.155, 1.776, -4.721], [-1.535, -0.874, -4.714], [-3.077, 1.778, -4.721], [-4.63, 4.437, -4.715], [-6.153, -3.553, -2.831], [-1.538, 4.441, -2.831], [-4.615, -0.888, -2.831], [-6.153, 1.776, -2.831], [-1.538, -0.888, -2.831], [-3.077, 1.776, -2.831], [-4.615, 4.441, -2.831], [-1.538, 0.888, -2.204], [-3.077, 3.553, -2.204], [-6.153, -1.776, -2.204], [-1.538, 6.217, -2.204], [-3.077, -1.776, -2.204], [-4.615, 0.888, -2.204], [-6.153, 3.553, -2.204], [-1.538, 0.888, -0.317], [-3.077, 3.553, -0.317], [-6.153, -1.776, -0.317], [-1.538, 6.217, -0.317], [-3.077, -1.776, -0.317], [-4.615, 0.888, -0.317], [-6.153, 3.553, -0.317], [-4.615, -2.664, 0.314], [-6.153, 0.0, 0.314], [-3.077, 0.0, 0.314], [-4.615, 2.664, 0.314], [0.0, 0.0, 0.314], [-1.538, 2.664, 0.314], [-3.077, 5.329, 0.314], [-4.615, -2.664, 2.206], [-6.153, 0.0, 2.206], [-3.077, 0.0, 2.206], [-4.615, 2.664, 2.206], [0.0, 0.0, 2.206], [-1.538, 2.664, 2.206], [-3.077, 5.329, 2.206], [-1.538, 0.888, 2.831], [-3.077, 3.553, 2.831], [-6.153, -1.776, 2.831], [-1.538, 6.217, 2.831], [-3.077, -1.776, 2.831], [-4.615, 0.888, 2.831], [-6.153, 3.553, 2.831], [-1.537, 0.884, 4.725], [-3.076, 3.548, 4.722], [-6.153, -1.775, 4.725], [-1.543, 6.218, 4.728], [-3.072, -1.771, 4.725], [-4.618, 0.891, 4.721], [-6.152, 3.558, 4.721], [-6.155, -3.555, 5.343], [-1.542, 4.438, 5.345], [-4.612, -0.883, 5.341], [-6.16, 1.783, 5.34], [-1.538, -0.887, 5.366], [-3.075, 1.768, 5.345], [-4.608, 4.446, 5.339], [-4.613, -0.881, 7.231], [-4.6, 4.452, 7.232], [-6.163, 1.79, 7.233], [-6.158, -3.555, 7.236], [-3.077, 1.759, 7.243], [-1.542, 4.434, 7.241], [-1.537, -0.884, 7.288], [-4.609, 2.668, 7.815], [-4.621, -2.657, 7.828], [-6.158, 0.002, 7.835], [-1.541, 2.655, 7.866], [-3.058, 5.328, 7.892], [-6.153, -5.311, 7.899], [-3.09, -0.011, 7.913], [-4.613, 2.677, 9.679], [-4.63, -2.652, 9.696], [-6.164, 0.003, 9.706], [-1.548, 2.639, 9.763], [-3.028, 5.323, 9.839], [-0.015, 0.03, 9.84], [-3.115, -0.027, 9.877], [-4.651, 4.474, 10.267], [-6.13, 1.753, 10.29], [-3.084, 1.777, 10.379], [-1.541, -0.896, 10.473], [-4.713, -0.932, 10.476], [-1.457, 4.389, 10.483], [-6.135, -3.461, 10.491], [-4.6, 2.726, 11.726], [-7.266, 2.657, 12.025], [-3.558, 5.187, 12.093], [-6.119, -1.606, 12.276], [-4.468, -3.388, 12.875], [-5.398, 0.715, 12.889], [-2.359, 3.192, 12.902], [-1.632, -0.626, 13.056], [-1.516, 5.511, 13.73], [-3.911, -1.152, 13.748], [-0.739, 1.57, 13.782], [-4.599, 2.859, 14.045], [-6.946, 2.42, 14.539], [-3.819, 5.095, 14.567], [-3.091, 1.067, 14.579], [-6.163, -1.581, 14.642], [-2.304, 3.268, 15.421], [-5.411, 0.645, 15.394], [-1.552, -0.684, 15.462], [-4.591, -3.371, 15.414], [-1.545, 5.52, 16.221], [-4.616, 2.85, 16.341], [-0.762, 1.523, 16.246], [-3.857, -1.138, 16.232], [-3.072, 1.067, 17.1], [-6.153, -1.583, 17.078], [-3.845, 5.092, 17.071], [-6.937, 2.407, 17.081], [-2.306, 3.301, 17.898], [-5.391, 0.633, 17.901], [-1.541, -0.697, 17.909], [-4.616, -3.359, 17.898], [-3.846, -1.133, 18.729], [-0.766, 1.525, 18.73], [-4.62, 2.856, 18.754], [-1.542, 5.514, 18.722], [-3.081, 1.09, 19.571], [-6.146, -1.585, 19.566], [-3.849, 5.079, 19.556], [-6.933, 2.403, 19.564], [-4.603, -3.385, 20.352], [-1.568, -0.697, 20.357], [-5.387, 0.636, 20.387], [-2.295, 3.326, 20.352]]}, "structure_relaxed_in_r2scan": {"lattice_angstrom": [[-1.538, 7.993, 0.0], [-6.153, -5.329, 0.0], [-2.286, -4.69, 34.765]], "species": ["Al", "Al", "Al", "Al", "Ni", "Ni", "Ni", "Ni", "Al", "Al", "Al", "Al", "Ni", "Ni", "Ni", "Ni", "Si", "Si", "Si", "Si", "Si", "Si", "Si", "C", "C", "C", "C", "C", "C", "C", "Si", "Si", "Si", "Si", "Si", "Si", "Si", "C", "C", "C", "C", "C", "C", "C", "Si", "Si", "Si", "Si", "Si", "Si", "Si", "C", "C", "C", "C", "C", "C", "C", "Si", "Si", "Si", "Si", "Si", "Si", "Si", "C", "C", "C", "C", "C", "C", "C", "Si", "Si", "Si", "Si", "Si", "Si", "Si", "C", "C", "C", "C", "C", "C", "C", "Si", "Si", "Si", "Si", "Si", "Si", "Si", "C", "C", "C", "C", "C", "C", "C", "Si", "Si", "Si", "Si", "Si", "Si", "Si", "C", "C", "C", "C", "C", "C", "C", "Si", "Si", "Si", "Si", "Si", "Si", "Si", "C", "C", "C", "C", "C", "C", "C", "Si", "Si", "Si", "Si", "Si", "Si", "Si", "Ni", "Ni", "Ni", "Ni", "Al", "Al", "Al", "Al", "Ni", "Ni", "Ni", "Ni", "Al", "Al", "Al", "Al", "Ni", "Ni", "Ni", "Ni", "Al", "Al", "Al", "Al", "Ni", "Ni", "Ni", "Ni", "Al", "Al", "Al", "Al", "Ni", "Ni", "Ni", "Ni", "Al", "Al", "Al", "Al", "Ni", "Ni", "Ni", "Ni"], "cartesian_positions_angstrom": [[-3.844, -3.116, -13.559], [-1.55, 3.556, -13.552], [-0.788, -0.456, -13.548], [-4.619, 0.895, -13.585], [-3.757, 3.058, -12.743], [-3.187, -0.944, -12.758], [-6.926, 0.544, -12.771], [-6.16, -3.558, -12.712], [-5.577, -1.227, -11.914], [-5.972, 2.77, -11.924], [-2.308, 1.116, -11.921], [-3.082, 5.334, -11.91], [-4.176, -2.916, -11.106], [-0.431, -0.256, -11.1], [-1.546, 3.164, -11.101], [-4.612, 0.885, -11.115], [-6.158, -3.554, -10.006], [-6.412, 1.37, -9.786], [-4.123, -0.923, -9.789], [-3.296, 2.203, -9.783], [-4.319, 4.335, -9.62], [-1.59, 4.752, -9.621], [-1.776, -1.095, -9.616], [-6.153, -3.554, -8.003], [-6.159, 1.767, -7.91], [-3.08, 1.786, -7.909], [-4.602, -0.89, -7.913], [-1.556, 4.449, -7.779], [-4.599, 4.452, -7.779], [-1.536, -0.908, -7.777], [-1.533, 2.652, -7.285], [-4.628, -2.662, -7.286], [-6.144, -5.32, -7.284], [-6.139, -0.004, -7.244], [-4.623, 2.654, -7.242], [-3.081, 0.012, -7.242], [-3.076, 5.328, -7.132], [-4.628, -2.662, -5.366], [-6.145, -0.0, -5.345], [-3.081, 0.006, -5.344], [-4.619, 2.657, -5.344], [0.009, 0.009, -5.365], [-1.534, 2.652, -5.366], [-3.077, 5.328, -5.28], [-6.153, -3.553, -4.727], [-1.53, 4.431, -4.719], [-4.615, -0.889, -4.724], [-6.154, 1.776, -4.724], [-1.534, -0.876, -4.719], [-3.076, 1.777, -4.724], [-4.628, 4.438, -4.719], [-6.153, -3.553, -2.831], [-1.538, 4.441, -2.831], [-4.615, -0.888, -2.831], [-6.153, 1.776, -2.831], [-1.538, -0.888, -2.831], [-3.077, 1.776, -2.831], [-4.615, 4.441, -2.831], [-1.538, 0.888, -2.204], [-3.077, 3.553, -2.204], [-6.153, -1.776, -2.204], [-1.538, 6.217, -2.204], [-3.077, -1.776, -2.204], [-4.615, 0.888, -2.204], [-6.153, 3.553, -2.204], [-1.538, 0.888, -0.317], [-3.077, 3.553, -0.317], [-6.153, -1.776, -0.317], [-1.538, 6.217, -0.317], [-3.077, -1.776, -0.317], [-4.615, 0.888, -0.317], [-6.153, 3.553, -0.317], [-4.615, -2.664, 0.314], [-6.153, 0.0, 0.314], [-3.077, 0.0, 0.314], [-4.615, 2.664, 0.314], [0.0, 0.0, 0.314], [-1.538, 2.664, 0.314], [-3.077, 5.329, 0.314], [-4.615, -2.664, 2.206], [-6.153, 0.0, 2.206], [-3.077, 0.0, 2.206], [-4.615, 2.664, 2.206], [0.0, 0.0, 2.206], [-1.538, 2.664, 2.206], [-3.077, 5.329, 2.206], [-1.538, 0.888, 2.831], [-3.077, 3.553, 2.831], [-6.153, -1.776, 2.831], [-1.538, 6.217, 2.831], [-3.077, -1.776, 2.831], [-4.615, 0.888, 2.831], [-6.153, 3.553, 2.831], [-1.538, 0.886, 4.722], [-3.077, 3.548, 4.718], [-6.153, -1.775, 4.722], [-1.544, 6.218, 4.725], [-3.074, -1.77, 4.721], [-4.619, 0.892, 4.718], [-6.152, 3.558, 4.718], [-6.155, -3.554, 5.346], [-1.543, 4.438, 5.346], [-4.613, -0.881, 5.345], [-6.16, 1.783, 5.342], [-1.54, -0.884, 5.366], [-3.077, 1.769, 5.348], [-4.608, 4.447, 5.341], [-4.616, -0.877, 7.23], [-4.604, 4.453, 7.225], [-6.164, 1.79, 7.227], [-6.156, -3.553, 7.234], [-3.078, 1.764, 7.238], [-1.543, 4.433, 7.233], [-1.542, -0.88, 7.276], [-4.612, 2.671, 7.826], [-4.621, -2.653, 7.84], [-6.163, 0.003, 7.842], [-1.541, 2.656, 7.873], [-3.06, 5.331, 7.886], [-6.156, -5.312, 7.898], [-3.092, -0.006, 7.922], [-4.615, 2.683, 9.682], [-4.624, -2.638, 9.701], [-6.178, 0.006, 9.71], [-1.543, 2.64, 9.764], [-3.034, 5.329, 9.808], [-0.02, 0.026, 9.82], [-3.117, -0.018, 9.873], [-4.654, 4.485, 10.288], [-6.134, 1.75, 10.291], [-3.08, 1.787, 10.397], [-1.553, -0.894, 10.476], [-4.719, -0.914, 10.493], [-1.483, 4.394, 10.483], [-6.125, -3.459, 10.496], [-4.621, 2.716, 11.732], [-7.284, 2.71, 11.99], [-3.608, 5.145, 12.172], [-6.127, -1.604, 12.279], [-4.447, -3.409, 12.875], [-5.386, 0.714, 12.891], [-2.382, 3.178, 12.901], [-1.617, -0.665, 13.044], [-1.506, 5.493, 13.732], [-3.922, -1.169, 13.768], [-0.731, 1.577, 13.754], [-4.579, 2.853, 14.065], [-6.939, 2.417, 14.514], [-3.811, 5.092, 14.603], [-3.076, 1.043, 14.58], [-6.169, -1.586, 14.661], [-2.293, 3.237, 15.413], [-5.413, 0.632, 15.392], [-1.522, -0.687, 15.451], [-4.602, -3.356, 15.379], [-1.554, 5.51, 16.223], [-4.612, 2.852, 16.341], [-0.755, 1.509, 16.239], [-3.844, -1.14, 16.239], [-3.068, 1.072, 17.097], [-6.157, -1.591, 17.08], [-3.859, 5.09, 17.098], [-6.923, 2.398, 17.074], [-2.309, 3.298, 17.895], [-5.386, 0.627, 17.898], [-1.526, -0.702, 17.901], [-4.615, -3.357, 17.89], [-3.83, -1.119, 18.734], [-0.752, 1.519, 18.716], [-4.64, 2.857, 18.753], [-1.536, 5.483, 18.727], [-3.066, 1.096, 19.56], [-6.128, -1.592, 19.566], [-3.837, 5.084, 19.555], [-6.936, 2.39, 19.556], [-4.573, -3.404, 20.353], [-1.566, -0.699, 20.375], [-5.367, 0.64, 20.375], [-2.289, 3.345, 20.363]]}}, {"contact_face": "(100)", "contact_strains_percent": [-6.0, -6.9], "area_angstrom2": 57.4, "formula": "C63Al39Ni33Si63", "electron_barrier_eV": 1.08, "hole_barrier_eV": 1.83, "interface_energy_J_per_m2": 1.91, "rough_electron_barrier_at_the_opposite_face_eV": 2.13, "k_mesh": [6, 4, 1], "largest_force_eV_per_angstrom": 0.042, "relaxation_settled": true, "thickest_mixed_layer_angstrom": 0.0, "contact_atoms": 72, "contact_atoms_over_3.6_angstrom_from_the_semiconductors": 56, "structure_from_the_learned_potential": {"lattice_angstrom": [[0.0, 5.329, 0.0], [-10.768, -2.664, 0.0], [-3.635, -1.986, 37.935]], "species": ["Al", "Al", "Al", "Al", "Al", "Al", "Al", "Al", "Ni", "Ni", "Ni", "Ni", "Ni", "Ni", "Ni", "Ni", "Al", "Al", "Al", "Al", "Al", "Al", "Al", "C", "C", "C", "C", "C", "C", "C", "Si", "Si", "Si", "Si", "Si", "Si", "Si", "C", "C", "C", "C", "C", "C", "C", "Si", "Si", "Si", "Si", "Si", "Si", "Si", "C", "C", "C", "C", "C", "C", "C", "Si", "Si", "Si", "Si", "Si", "Si", "Si", "C", "C", "C", "C", "C", "C", "C", "Si", "Si", "Si", "Si", "Si", "Si", "Si", "C", "C", "C", "C", "C", "C", "C", "Si", "Si", "Si", "Si", "Si", "Si", "Si", "C", "C", "C", "C", "C", "C", "C", "Si", "Si", "Si", "Si", "Si", "Si", "Si", "C", "C", "C", "C", "C", "C", "C", "Si", "Si", "Si", "Si", "Si", "Si", "Si", "C", "C", "C", "C", "C", "C", "C", "Si", "Si", "Si", "Si", "Si", "Si", "Si", "C", "C", "C", "C", "C", "C", "C", "Si", "Si", "Si", "Si", "Si", "Si", "Si", "Ni", "Al", "Al", "Al", "Al", "Al", "Al", "Al", "Al", "Ni", "Ni", "Ni", "Ni", "Ni", "Ni", "Ni", "Ni", "Al", "Al", "Al", "Al", "Al", "Al", "Al", "Al", "Ni", "Ni", "Ni", "Ni", "Ni", "Ni", "Ni", "Ni", "Al", "Al", "Al", "Al", "Al", "Al", "Al", "Al", "Ni", "Ni", "Ni", "Ni", "Ni", "Ni", "Ni", "Ni"], "cartesian_positions_angstrom": [[-4.621, 0.857, -15.583], [-1.912, 0.857, -15.52], [-7.331, 0.857, -15.518], [-4.621, 3.526, -15.492], [-1.92, 3.524, -15.481], [-7.323, 3.523, -15.478], [-10.004, -1.809, -15.439], [-10.003, 0.857, -15.439], [-3.292, 2.146, -13.99], [-5.95, 2.145, -13.99], [-3.293, -0.426, -13.979], [-5.948, -0.427, -13.977], [-0.616, 2.184, -13.865], [-8.627, 2.183, -13.861], [-0.611, 4.856, -13.864], [-8.632, -0.473, -13.863], [-4.621, 0.886, -12.4], [-1.846, 0.849, -12.356], [-7.395, 0.849, -12.357], [-9.766, -1.821, -12.315], [-10.244, 0.844, -12.318], [-6.735, 3.51, -12.314], [-2.5, 3.511, -12.317], [-4.616, 0.895, -10.405], [-6.2, 3.548, -10.393], [-3.032, 3.548, -10.394], [-1.554, 0.888, -10.372], [-7.679, 0.888, -10.371], [-9.27, -1.777, -10.366], [-10.73, 0.887, -10.366], [-4.616, -0.898, -9.852], [-3.082, 1.778, -9.776], [-6.152, 1.777, -9.776], [-7.722, -0.883, -9.765], [-1.511, 4.446, -9.766], [-9.213, 1.783, -9.755], [-0.02, 1.783, -9.755], [-4.616, -0.894, -7.915], [-3.082, 1.776, -7.873], [-6.15, 1.776, -7.872], [-7.702, -0.889, -7.865], [-1.53, 4.44, -7.865], [-9.223, 1.776, -7.856], [-0.009, 1.777, -7.856], [-6.15, -0.005, -7.259], [-3.082, -0.004, -7.259], [-4.616, 2.668, -7.253], [-7.687, 2.664, -7.238], [-1.546, 2.664, -7.237], [-9.235, -0.0, -7.234], [-10.765, -2.664, -7.234], [-9.231, -0.0, -5.337], [-6.152, -0.001, -5.351], [-7.691, 2.664, -5.34], [-3.08, -0.002, -5.352], [-4.616, 2.666, -5.348], [-0.001, -0.001, -5.337], [-1.541, 2.664, -5.34], [-0.001, 1.776, -4.72], [-7.69, -0.888, -4.724], [-9.23, 1.776, -4.72], [-4.616, -0.889, -4.726], [-6.152, 1.775, -4.726], [-1.542, 4.441, -4.724], [-3.079, 1.775, -4.726], [0.0, 1.776, -2.831], [-7.692, -0.888, -2.831], [-9.23, 1.776, -2.831], [-4.615, -0.888, -2.831], [-6.153, 1.776, -2.831], [-1.538, 4.441, -2.831], [-3.077, 1.776, -2.831], [-1.538, 0.888, -2.204], [-9.23, -1.776, -2.204], [0.0, 3.553, -2.204], [-6.153, 3.553, -2.204], [-7.692, 0.888, -2.204], [-3.077, 3.553, -2.204], [-4.615, 0.888, -2.204], [-1.538, 0.888, -0.317], [-9.23, -1.776, -0.317], [0.0, 3.553, -0.317], [-6.153, 3.553, -0.317], [-7.692, 0.888, -0.317], [-3.077, 3.553, -0.317], [-4.615, 0.888, -0.317], [-9.23, 0.0, 0.314], [-6.153, 0.0, 0.314], [-7.692, 2.664, 0.314], [-3.077, 0.0, 0.314], [-4.615, 2.664, 0.314], [0.0, 0.0, 0.314], [-1.538, 2.664, 0.314], [-9.23, 0.0, 2.206], [-6.153, 0.0, 2.206], [-7.692, 2.664, 2.206], [-3.077, 0.0, 2.206], [-4.615, 2.664, 2.206], [0.0, 0.0, 2.206], [-1.538, 2.664, 2.206], [-1.538, 0.888, 2.831], [-9.23, -1.776, 2.831], [0.0, 3.553, 2.831], [-6.153, 3.553, 2.831], [-7.692, 0.888, 2.831], [-3.077, 3.553, 2.831], [-4.615, 0.888, 2.831], [-1.538, 0.892, 4.721], [-9.228, -1.776, 4.722], [0.001, 3.555, 4.723], [-6.154, 3.552, 4.724], [-7.691, 0.887, 4.724], [-3.077, 3.554, 4.724], [-4.617, 0.888, 4.722], [0.004, 1.776, 5.342], [-7.69, -0.889, 5.352], [-9.227, 1.777, 5.348], [-4.619, -0.888, 5.349], [-6.155, 1.776, 5.352], [-1.538, 4.445, 5.343], [-3.08, 1.776, 5.342], [-10.765, -0.886, 7.234], [-3.08, 1.778, 7.235], [-7.693, -0.89, 7.245], [-6.152, 1.775, 7.246], [-9.225, 1.779, 7.242], [-4.62, -0.886, 7.244], [-1.539, 4.448, 7.241], [-1.538, 2.664, 7.836], [-10.757, 2.667, 7.861], [-3.089, 0.004, 7.863], [-9.225, 0.004, 7.868], [-4.62, 2.668, 7.871], [-7.685, 2.664, 7.883], [-6.16, -0.0, 7.884], [-1.542, 2.659, 9.704], [-9.229, -0.001, 9.768], [-4.62, 2.664, 9.77], [-7.679, 2.655, 9.782], [-6.171, -0.009, 9.783], [-10.746, 2.663, 9.78], [-3.103, -0.0, 9.784], [-1.54, 4.468, 10.32], [-10.745, -0.891, 10.37], [-3.102, 1.775, 10.374], [-7.706, -0.906, 10.444], [-6.144, 1.759, 10.446], [-9.198, 1.754, 10.457], [-4.652, -0.909, 10.46], [-1.532, 2.778, 11.746], [-8.307, 1.542, 12.935], [-5.51, -1.122, 12.939], [-8.209, -1.107, 12.943], [-5.612, 1.557, 12.946], [-0.16, 4.193, 13.042], [-2.887, 4.191, 13.054], [-0.131, 1.504, 13.087], [-2.922, 1.501, 13.092], [-6.9, 0.217, 14.491], [-6.926, 2.882, 14.491], [-9.562, 2.869, 14.538], [-4.26, 0.204, 14.543], [-9.549, 0.206, 14.564], [-4.272, 2.87, 14.566], [-1.522, 2.856, 14.573], [-1.522, 0.187, 14.602], [-2.88, 1.538, 16.128], [-5.587, 1.539, 16.132], [-8.238, 1.543, 16.136], [-0.168, 1.538, 16.131], [-8.238, -1.126, 16.134], [-5.587, -1.122, 16.13], [-0.165, 4.191, 16.132], [-2.881, 4.191, 16.128], [-1.524, 0.202, 17.672], [-4.224, 0.204, 17.693], [-6.908, 0.205, 17.722], [-9.594, 0.203, 17.694], [-1.524, 2.865, 17.718], [-4.226, 2.869, 17.681], [-6.914, 2.873, 17.724], [-9.596, 2.871, 17.709], [-0.191, 4.202, 19.282], [-2.874, 4.202, 19.275], [-5.55, -1.127, 19.301], [-8.259, -1.125, 19.308], [-0.188, 1.534, 19.291], [-2.871, 1.533, 19.275], [-5.548, 1.538, 19.292], [-8.26, 1.536, 19.298], [-1.549, 0.199, 20.891], [-4.189, 0.207, 20.888], [-6.89, 0.216, 20.868], [-9.625, 0.216, 20.874], [-1.549, 2.871, 20.875], [-4.191, 2.864, 20.891], [-6.89, 2.858, 20.865], [-9.627, 2.857, 20.867]]}, "structure_relaxed_in_r2scan": {"lattice_angstrom": [[0.0, 5.329, 0.0], [-10.768, -2.664, 0.0], [-3.633, -1.979, 37.999]], "species": ["Al", "Al", "Al", "Al", "Al", "Al", "Al", "Al", "Ni", "Ni", "Ni", "Ni", "Ni", "Ni", "Ni", "Ni", "Al", "Al", "Al", "Al", "Al", "Al", "Al", "C", "C", "C", "C", "C", "C", "C", "Si", "Si", "Si", "Si", "Si", "Si", "Si", "C", "C", "C", "C", "C", "C", "C", "Si", "Si", "Si", "Si", "Si", "Si", "Si", "C", "C", "C", "C", "C", "C", "C", "Si", "Si", "Si", "Si", "Si", "Si", "Si", "C", "C", "C", "C", "C", "C", "C", "Si", "Si", "Si", "Si", "Si", "Si", "Si", "C", "C", "C", "C", "C", "C", "C", "Si", "Si", "Si", "Si", "Si", "Si", "Si", "C", "C", "C", "C", "C", "C", "C", "Si", "Si", "Si", "Si", "Si", "Si", "Si", "C", "C", "C", "C", "C", "C", "C", "Si", "Si", "Si", "Si", "Si", "Si", "Si", "C", "C", "C", "C", "C", "C", "C", "Si", "Si", "Si", "Si", "Si", "Si", "Si", "C", "C", "C", "C", "C", "C", "C", "Si", "Si", "Si", "Si", "Si", "Si", "Si", "Ni", "Al", "Al", "Al", "Al", "Al", "Al", "Al", "Al", "Ni", "Ni", "Ni", "Ni", "Ni", "Ni", "Ni", "Ni", "Al", "Al", "Al", "Al", "Al", "Al", "Al", "Al", "Ni", "Ni", "Ni", "Ni", "Ni", "Ni", "Ni", "Ni", "Al", "Al", "Al", "Al", "Al", "Al", "Al", "Al", "Ni", "Ni", "Ni", "Ni", "Ni", "Ni", "Ni", "Ni"], "cartesian_positions_angstrom": [[-4.62, 0.857, -15.611], [-1.912, 0.854, -15.539], [-7.337, 0.855, -15.536], [-4.62, 3.523, -15.515], [-1.925, 3.522, -15.496], [-7.325, 3.519, -15.492], [-10.004, -1.813, -15.461], [-10.008, 0.855, -15.463], [-3.299, 2.138, -13.992], [-5.944, 2.136, -13.995], [-3.302, -0.419, -13.98], [-5.94, -0.418, -13.987], [-0.611, 2.178, -13.889], [-8.634, 2.175, -13.884], [-0.618, 4.855, -13.881], [-8.632, -0.471, -13.887], [-4.622, 0.894, -12.364], [-1.82, 0.857, -12.332], [-7.424, 0.853, -12.333], [-9.736, -1.817, -12.303], [-10.266, 0.846, -12.304], [-6.718, 3.513, -12.299], [-2.512, 3.514, -12.298], [-4.615, 0.899, -10.389], [-6.196, 3.551, -10.385], [-3.035, 3.551, -10.384], [-1.552, 0.889, -10.359], [-7.679, 0.889, -10.358], [-9.266, -1.777, -10.359], [-10.734, 0.887, -10.359], [-4.615, -0.892, -9.832], [-3.079, 1.78, -9.762], [-6.152, 1.779, -9.762], [-7.717, -0.882, -9.752], [-1.513, 4.447, -9.752], [-9.215, 1.782, -9.744], [-0.016, 1.782, -9.744], [-4.615, -0.894, -7.907], [-3.08, 1.778, -7.867], [-6.15, 1.778, -7.867], [-7.702, -0.89, -7.861], [-1.529, 4.439, -7.861], [-9.224, 1.778, -7.853], [-0.007, 1.777, -7.853], [-6.15, -0.003, -7.256], [-3.08, -0.003, -7.255], [-4.615, 2.668, -7.249], [-7.687, 2.664, -7.235], [-1.543, 2.664, -7.234], [-9.233, 0.001, -7.231], [-10.766, -2.664, -7.231], [-9.23, -0.0, -5.337], [-6.151, -0.001, -5.351], [-7.69, 2.664, -5.339], [-3.079, -0.001, -5.351], [-4.615, 2.667, -5.348], [0.001, -0.0, -5.337], [-1.54, 2.664, -5.339], [-0.001, 1.776, -4.72], [-7.69, -0.888, -4.723], [-9.229, 1.776, -4.72], [-4.615, -0.888, -4.725], [-6.151, 1.776, -4.726], [-1.54, 4.441, -4.723], [-3.079, 1.776, -4.726], [0.0, 1.776, -2.831], [-7.692, -0.888, -2.831], [-9.23, 1.776, -2.831], [-4.615, -0.888, -2.831], [-6.153, 1.776, -2.831], [-1.538, 4.441, -2.831], [-3.077, 1.776, -2.831], [-1.538, 0.888, -2.204], [-9.23, -1.776, -2.204], [0.0, 3.553, -2.204], [-6.153, 3.553, -2.204], [-7.692, 0.888, -2.204], [-3.077, 3.553, -2.204], [-4.615, 0.888, -2.204], [-1.538, 0.888, -0.317], [-9.23, -1.776, -0.317], [0.0, 3.553, -0.317], [-6.153, 3.553, -0.317], [-7.692, 0.888, -0.317], [-3.077, 3.553, -0.317], [-4.615, 0.888, -0.317], [-9.23, 0.0, 0.314], [-6.153, 0.0, 0.314], [-7.692, 2.664, 0.314], [-3.077, 0.0, 0.314], [-4.615, 2.664, 0.314], [0.0, 0.0, 0.314], [-1.538, 2.664, 0.314], [-9.23, 0.0, 2.206], [-6.153, 0.0, 2.206], [-7.692, 2.664, 2.206], [-3.077, 0.0, 2.206], [-4.615, 2.664, 2.206], [0.0, 0.0, 2.206], [-1.538, 2.664, 2.206], [-1.538, 0.888, 2.831], [-9.23, -1.776, 2.831], [0.0, 3.553, 2.831], [-6.153, 3.553, 2.831], [-7.692, 0.888, 2.831], [-3.077, 3.553, 2.831], [-4.615, 0.888, 2.831], [-1.538, 0.888, 4.72], [-9.23, -1.778, 4.721], [-0.0, 3.552, 4.726], [-6.154, 3.55, 4.724], [-7.691, 0.885, 4.724], [-3.076, 3.552, 4.726], [-4.616, 0.886, 4.721], [0.002, 1.772, 5.338], [-7.692, -0.892, 5.347], [-9.227, 1.776, 5.345], [-4.618, -0.889, 5.345], [-6.154, 1.773, 5.347], [-1.538, 4.444, 5.342], [-3.078, 1.772, 5.338], [-10.767, -0.895, 7.23], [-3.078, 1.769, 7.23], [-7.695, -0.897, 7.237], [-6.151, 1.768, 7.238], [-9.224, 1.772, 7.24], [-4.622, -0.892, 7.24], [-1.539, 4.444, 7.244], [-1.538, 2.658, 7.828], [-10.754, 2.66, 7.863], [-3.093, -0.004, 7.864], [-9.229, -0.005, 7.86], [-4.617, 2.66, 7.861], [-7.682, 2.656, 7.876], [-6.165, -0.008, 7.876], [-1.539, 2.65, 9.7], [-9.232, -0.014, 9.75], [-4.614, 2.652, 9.751], [-7.669, 2.642, 9.774], [-6.178, -0.022, 9.771], [-10.739, 2.655, 9.792], [-3.109, -0.008, 9.794], [-1.54, 4.464, 10.314], [-10.745, -0.895, 10.366], [-3.1, 1.772, 10.369], [-7.72, -0.918, 10.433], [-6.125, 1.746, 10.434], [-9.178, 1.733, 10.456], [-4.671, -0.929, 10.455], [-1.532, 2.791, 11.734], [-8.332, 1.56, 12.934], [-5.484, -1.1, 12.93], [-8.181, -1.085, 12.931], [-5.639, 1.581, 12.931], [-0.181, 4.194, 13.081], [-2.865, 4.196, 13.088], [-0.119, 1.523, 13.07], [-2.937, 1.525, 13.074], [-6.885, 0.227, 14.499], [-6.937, 2.892, 14.501], [-9.571, 2.888, 14.557], [-4.246, 0.222, 14.559], [-9.542, 0.212, 14.578], [-4.281, 2.876, 14.574], [-1.522, 2.844, 14.599], [-1.521, 0.213, 14.626], [-2.891, 1.547, 16.151], [-5.591, 1.548, 16.146], [-8.234, 1.551, 16.142], [-0.16, 1.546, 16.154], [-8.23, -1.117, 16.146], [-5.587, -1.116, 16.137], [-0.164, 4.199, 16.139], [-2.883, 4.197, 16.134], [-1.524, 0.208, 17.69], [-4.227, 0.207, 17.711], [-6.905, 0.211, 17.745], [-9.588, 0.211, 17.706], [-1.523, 2.871, 17.73], [-4.23, 2.88, 17.702], [-6.918, 2.88, 17.748], [-9.592, 2.875, 17.722], [-0.187, 4.208, 19.304], [-2.872, 4.207, 19.295], [-5.552, -1.123, 19.324], [-8.262, -1.119, 19.333], [-0.185, 1.54, 19.313], [-2.872, 1.538, 19.295], [-5.55, 1.544, 19.312], [-8.262, 1.54, 19.325], [-1.55, 0.203, 20.918], [-4.189, 0.212, 20.917], [-6.887, 0.221, 20.901], [-9.63, 0.22, 20.914], [-1.551, 2.877, 20.901], [-4.191, 2.869, 20.916], [-6.887, 2.863, 20.896], [-9.629, 2.863, 20.911]]}}], "notes_on_the_results": {"notes": ["the search could add or remove atoms at the chemical potentials given, as if from a reservoir, and the interface energy includes what that gained; had the two crystals been their only source, with pure elements left over, the same cells would give 2.75 J/m², or less if those elements reacted in turn"]}, "run_times": ["structure search with the learned potential PET-MAD, 4 runs (104 to 198 atoms): 626 to 1,108 s each on 16 vCPUs (AMD EPYC).", "r²SCAN relaxation in our DFT code, 2 runs (179 to 198 atoms): 85 to 231 s each on 16 vCPUs (AMD EPYC).", "r²SCAN single point in our DFT code (179 atoms): 834 s on 16 vCPUs (AMD EPYC).", "r²SCAN single point in our DFT code (198 atoms): 323 s on 16 vCPUs (AMD EPYC)."]}